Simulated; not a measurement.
{"conductor": "TiSi2 (C49)", "space_group": "Cmcm (63)", "shape": "a free-standing (001) film", "atoms_in_the_bare_cut's_repeat": "Ti6Si12", "nominal_thickness_nm_at_r²SCAN's_lattice": 1.07, "series": ["The (001) films of TiSi2 (C49)", "Conductors' bare films of about 1.15 nm in thickness"], "about": "The ballistic conductance counts the channels that are open along the current, with the atoms at rest. It's the most that this perfect periodic structure could pass, with ideal contacts, and isn't a resistivity: a real line conducts far less once it's longer than a mean free path, and roughness can scatter its surface's states most.", "method": "Plane-wave PAW DFT in VASP, in r²SCAN, PBEsol and RPBE, at 450 eV, with the datasets Si and Ti_pv, about 15 Å of vacuum and no dipole correction. The structure is r²SCAN's, and in PBEsol and RPBE it's scaled evenly to that method's own bulk volume, without being relaxed again. The self-consistent run, which gives the work function, has a Gaussian smearing of 0.06 eV, and k-points that span 60 Å or more. In its fixed potential we took the bands and their slopes at 816 k-points in r²SCAN, on a mesh that is 3 times as fine near the Fermi level. Our own script then continued each level linearly across its cell of that mesh, found the chemical potential at 300 K, and averaged the number of open channels over the electrons' energies. The bulk's values are calculated likewise, along the same direction. The nominal thickness is that of a layer that holds the conductor's atoms at the bulk's mean volume for an atom. The excess energy is at 0 K, over as much of the bulk crystal as its atoms make. 1 fΩ m² is 10⁻¹⁵ Ω m², and one quantum is 77.5 µS.", "structure_found_by": "It's a flat cut through the crystal. It keeps r²SCAN's bulk lattice along its plane, in the shortest repeat. PBEsol relaxed all its atoms, both as cut and from a shaken start with no symmetry. The shaken one ended no lower, to within 7 meV, so r²SCAN then relaxed the other. Longer repeats and other packings weren't searched, so it needn't be the lowest form, and a real film might reconstruct or break up. r²SCAN's relaxation has 0.1 eV of smearing, and k-points that span 40 Å or more. With those it also tried a start with parallel moments and one with mixed signs. No moment of 0.1 μB stayed that lowers the cell by 3 meV, so the final runs start with no spin.", "tests": "Our sums gave free electrons' exact conductance within 1% in one, two and three dimensions, but they can miscount at a node or a small gap, usually upwards, unless the mesh there is very fine. Several metals' bulk conductances are within about 1% of those that a second code, our DFT code, gave by another method, and CoSi's and CuAl2's within 3%. A finer mesh moved most tested bulks' by at most about 1%. In seven films, of Cu, Ru, Mo, NiAl, MoP, CoSi and NbAs, a cutoff of 600 eV, 5 Å more vacuum, denser k-points or a finer mesh for the bands moved r²SCAN's conductance by at most 1.1%, its excess energy by 0.4% and its work function by 0.03 eV (0.7%). ", "lab_check": "The conductance hasn't been checked against measurements. The work functions missed our check, on 24 clean faces of ten elements, in films of 1.5 nm or more, against Derry, Kern and Worth's recommended values (as arXiv:1902.07811 quotes them). On average r²SCAN's were 0.28 eV (5.9%) off, PBEsol's 0.20 eV (4.2%) and RPBE's 0.41 eV (8.7%), mostly too low, where our mark was 5%. Their changes between faces were 38 to 43% off, against a mark of 35%, though about 89% had the right sign.", "results": {"r²SCAN": {"ballistic_conductance_along": {"[100]": {"in_quanta_of_2e2_over_h_per_nm_of_width": 5.42, "per_area_of_the_cross_section_per_fOhm_m2": 0.392, "the_bulk's_per_fOhm_m2": 0.362, "over_the_bulk's": 1.08, "quanta_with_the_chemical_potential_shifted_by_eV": {"-0.2": 6.65, "-0.1": 5.99, "+0.1": 4.56, "+0.2": 4.14}, "conductivity_over_the_bulk's_if_all_states_had_one_lifetime": 1.03}, "[1-10]": {"in_quanta_of_2e2_over_h_per_nm_of_width": 4.12, "per_area_of_the_cross_section_per_fOhm_m2": 0.299, "the_bulk's_per_fOhm_m2": 0.238, "over_the_bulk's": 1.26, "quanta_with_the_chemical_potential_shifted_by_eV": {"-0.2": 5.57, "-0.1": 4.78, "+0.1": 3.32, "+0.2": 3.05}, "conductivity_over_the_bulk's_if_all_states_had_one_lifetime": 1.5}}, "density_of_states_at_the_chemical_potential_per_eV_and_atom_of_the_conductor": 0.276, "the_bulk's_density_of_states": 0.249, "work_function_eV": 4.52, "excess_energy_eV_per_atom": 0.276, "excess_energy_per_nominal_surface_J_m2": 1.67}, "PBEsol": {"lengths_scaled_by": 0.994, "ballistic_conductance_along": {"[100]": {"in_quanta_of_2e2_over_h_per_nm_of_width": 5.69, "per_area_of_the_cross_section_per_fOhm_m2": 0.414, "the_bulk's_per_fOhm_m2": 0.378, "over_the_bulk's": 1.09, "quanta_with_the_chemical_potential_shifted_by_eV": {"-0.2": 6.82, "-0.1": 6.26, "+0.1": 4.55, "+0.2": 4.6}, "conductivity_over_the_bulk's_if_all_states_had_one_lifetime": 1.04}, "[1-10]": {"in_quanta_of_2e2_over_h_per_nm_of_width": 4.12, "per_area_of_the_cross_section_per_fOhm_m2": 0.3, "the_bulk's_per_fOhm_m2": 0.252, "over_the_bulk's": 1.19, "quanta_with_the_chemical_potential_shifted_by_eV": {"-0.2": 5.62, "-0.1": 4.79, "+0.1": 3.25, "+0.2": 3.36}, "conductivity_over_the_bulk's_if_all_states_had_one_lifetime": 1.33}}, "density_of_states_at_the_chemical_potential_per_eV_and_atom_of_the_conductor": 0.301, "the_bulk's_density_of_states": 0.263, "work_function_eV": 4.51, "excess_energy_eV_per_atom": 0.3, "excess_energy_per_nominal_surface_J_m2": 1.83}, "RPBE": {"lengths_scaled_by": 1.0098, "ballistic_conductance_along": {"[100]": {"in_quanta_of_2e2_over_h_per_nm_of_width": 5.57, "per_area_of_the_cross_section_per_fOhm_m2": 0.399, "the_bulk's_per_fOhm_m2": 0.357, "over_the_bulk's": 1.12, "quanta_with_the_chemical_potential_shifted_by_eV": {"-0.2": 6.69, "-0.1": 6.08, "+0.1": 4.53, "+0.2": 4.42}, "conductivity_over_the_bulk's_if_all_states_had_one_lifetime": 1.06}, "[1-10]": {"in_quanta_of_2e2_over_h_per_nm_of_width": 4.07, "per_area_of_the_cross_section_per_fOhm_m2": 0.292, "the_bulk's_per_fOhm_m2": 0.238, "over_the_bulk's": 1.23, "quanta_with_the_chemical_potential_shifted_by_eV": {"-0.2": 5.7, "-0.1": 4.71, "+0.1": 3.27, "+0.2": 3.31}, "conductivity_over_the_bulk's_if_all_states_had_one_lifetime": 1.41}}, "density_of_states_at_the_chemical_potential_per_eV_and_atom_of_the_conductor": 0.307, "the_bulk's_density_of_states": 0.27, "work_function_eV": 4.33, "excess_energy_eV_per_atom": 0.239, "excess_energy_per_nominal_surface_J_m2": 1.42}}, "agreement_on_the_conductance_per_area": {"[100]": {"range_across_methods_as_percent_of_their_mean": 5, "it_is": "above the bulk's in every method"}, "[1-10]": {"range_across_methods_as_percent_of_their_mean": 3, "it_is": "above the bulk's in every method"}}, "inside_the_film": {"about": "In r²SCAN. The shares of the conductance along [100] weigh each state by its projections on the atoms' spheres, which favour d orbitals.", "layers": 6, "spacings_of_the_top_layers_in_the_bulk_and_here_A": [[1.783, 1.753], [1.783, 1.814], [1.783, 1.781]], "percent_of_the_conductance_by_layer_from_the_top": [["TiSi2", 18.5], ["TiSi2", 15.3], ["TiSi2", 16.2], ["TiSi2", 16.2], ["TiSi2", 15.3], ["TiSi2", 18.5]]}, "structure_in_r²SCAN": {"repeat_A": [[3.5282, 0.0, 0.0], [1.7641, 6.7629, 0.0]], "currents'_directions": {"[100]": [1.0, 0.0, 0.0], "[1-10]": [0.252, -0.968, 0.0]}, "atoms_A": [["Si", 5.292, -3.373, 7.514], ["Si", 5.292, 0.602, 7.381], ["Ti", 3.528, -1.371, 7.583], ["Si", 3.528, -3.39, 9.207], ["Si", 5.292, -0.773, 9.283], ["Ti", 1.764, -5.403, 9.247], ["Si", 5.292, -3.399, 11.057], ["Si", 5.292, 0.792, 11.053], ["Ti", 3.528, -1.388, 11.068], ["Si", 3.528, -3.364, 12.843], ["Si", 5.292, -0.792, 12.847], ["Ti", 1.764, -5.375, 12.832], ["Si", 5.292, -3.373, 14.693], ["Si", 5.292, 0.773, 14.617], ["Ti", 3.528, -1.36, 14.653], ["Si", 3.528, -3.39, 16.386], ["Si", 5.292, -0.602, 16.519], ["Ti", 1.764, -5.391, 16.317]]}, "run_times": ["r²SCAN relaxation of a bulk crystal, in VASP, 2 runs (6 atoms): 96 to 441 s each on 16 vCPUs (AMD EPYC, Intel Xeon).", "r²SCAN bands of a bulk crystal, in VASP (6 atoms): 3,177 s on 32 vCPUs (Intel Xeon).", "PBEsol relaxation of a bulk crystal, in VASP, 2 runs (6 atoms): 54 to 194 s each on 16 vCPUs (AMD EPYC, Intel Xeon).", "PBEsol bands of a bulk crystal, in VASP (6 atoms): 1,319 s on 32 vCPUs (Intel Xeon).", "RPBE relaxation of a bulk crystal, in VASP, 2 runs (6 atoms): 70 to 260 s each on 16 vCPUs (AMD EPYC, Intel Xeon).", "RPBE bands of a bulk crystal, in VASP (6 atoms): 2,417 s on 32 vCPUs (AMD EPYC).", "PBEsol relaxation of a film, in VASP, 2 runs (18 atoms): 905 to 1,546 s each on 16 vCPUs (AMD EPYC).", "r²SCAN relaxation of a film, in VASP (18 atoms): 1,023 s on 16 vCPUs (AMD EPYC).", "r²SCAN single point of a film, in VASP, 2 runs (18 atoms): 791 to 2,609 s each on 16 vCPUs (Intel Xeon).", "r²SCAN bands of a film, in VASP (18 atoms): 8,817 s on 16 vCPUs (Intel Xeon).", "r²SCAN single point of a bulk crystal, in VASP (6 atoms): 439 s on 16 vCPUs (AMD EPYC).", "PBEsol bands of a film, in VASP (18 atoms): 5,203 s on 16 vCPUs (Intel Xeon).", "PBEsol single point of a bulk crystal, in VASP (6 atoms): 189 s on 16 vCPUs (AMD EPYC).", "RPBE bands of a film, in VASP (18 atoms): 8,284 s on 16 vCPUs (AMD EPYC).", "RPBE single point of a bulk crystal, in VASP (6 atoms): 227 s on 16 vCPUs (Intel Xeon)."]}